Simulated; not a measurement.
{"formula": "Na2YNpO6", "space_group": "P2_1/c", "property": "refractive index and optical absorption", "method": {"name": "r²SCAN with spin–orbit coupling, by independent particles, with the shift that would give HSE06's gap without the coupling, and without excitons, local fields or phonons", "program": "dft", "known_error": "In our tests it missed 15 measured gaps of compounds of Tl, Pb or Bi by 0.4 eV on average, mostly too low, and eight refractive indices were 4% too high."}, "notes": ["Each transition is smeared by 0.1 eV, which limits how well an onset is placed.", "The remaining notes are on the crystal's structure and ground state.", "Where empty 5f levels set the gap, that in r²SCAN can be far narrower than a hybrid functional's, and we haven't tested it against measurement.", "With spin–orbit coupling a gap in r²SCAN is usually too narrow, so it needn't be nearer the real one than the gap without."], "caution": "Some of these results are doubtful; see the notes after them.", "values": {"refractive_index_at_long_wavelengths": 2.02, "electronic_permittivity": 4.1, "refractive_index_at_589_nm": 2.1, "birefringence_at_long_wavelengths": 0.004, "birefringence_at_589_nm": 0.003, "abbe_number": 15, "onset_of_direct_absorption_at_1_per_μm_eV": 2.88, "onset_above_band_gap_eV": 0.05, "onset_of_direct_absorption_at_10_per_μm_eV": 4.15, "direct_absorption_at_589_nm_per_μm": 0, "efficiency_of_an_ideal_solar_cell_0.5_μm_thick_by_direct_absorption_percent": 5.4}, "structure": {"cell": {"a": 5.691, "b": 5.854, "c": 9.959, "beta": 124.85}, "sites": [["Na", "4e", 0.2392, 0.0418, 0.7481], ["Y", "2a", 0, 0, 0], ["Np", "2d", 0.5, 0, 0.5], ["O", "4e", 0.1619, 0.1852, 0.4497], ["O", "4e", 0.2625, 0.7148, 0.443], ["O", "4e", 0.3667, 0.0397, 0.2651]], "relaxed_in": "r²SCAN", "starting_structure": "a calculated one from the Alexandria database"}, "ground_state": {"method": "r²SCAN", "program": "dft", "energy_above_hull_meV_per_atom": 42, "magnetic_order": "none"}, "notes_on_the_results": {"notes": ["Every transition is moved up by 1.73 eV, which without the coupling would make the least direct gap 3.17 eV, as in HSE06. The coupling narrows r²SCAN's least direct gap by 0.30 eV, to 1.15 eV, which the shift makes 2.87 eV. It narrows r²SCAN's band gap by 0.32 eV, and the same change turns the 3.15 eV in HSE06 into 2.83 eV.", "The polarisations' onsets lie close together: their spread, from where one reaches 1 per μm to where all do, is 0.03 eV.", "Up to 10 eV, the mean ε₂, smoothed by 0.1 eV, has 5 peaks, of which the lowest in energy and the most prominent are 0.85 at 3.6 eV, 5.9 at 4.8 eV, 6.1 at 7.6 eV and 4.2 at 9.6 eV.", "Sunlight (AM1.5G) offers 2.9 mA/cm² above the band gap of 2.83 eV, of which a film 500 nm thick on a mirror, with no reflection at its front, absorbs 2.3. With only the radiative loss of a perfect absorber with that gap, a film's efficiency would be 5.4%. That is as uncertain as the absorption near the edge.", "Without the coupling, by the same functional and shift, absorption would reach 1 per μm at 4.00 eV, which is 0.85 eV above its band gap of 3.15 eV; the index at 589 nm would be 2.10; the Abbe number would be 18.3; a film's efficiency would be 1.4%.", "With an empty 5f shell, the real absorption can begin far under HSE06's gap. UO₃'s begins about 1 eV under it (Wei et al., Chem. Sci. 16, 6744, 2025), and uranyl salts absorb from 2.5 eV (Skrodzki et al., Sci. Rep. 8, 11629, 2018), though our HSE06 gives UO₂F₂ a gap of 5.0 eV. The shift exceeds the unshifted direct gap with the coupling, so the strength of the absorption near the edge is uncertain. r²SCAN misplaces the f levels of Np, so the transitions from or to them are unreliable."]}, "run_times": {"this_property": ["r²SCAN single point (20 atoms, 36 k-points): 17 s on 4 vCPUs (Intel Xeon).", "HSE06 single point with band energies (20 atoms, 60 k-points, bands at 9 k-points): 7.3 min on 16 vCPUs (Intel Xeon).", "r²SCAN+SOC single point with band energies (20 atoms, 36 k-points, with a search for the band edges over many further k-points): 9.4 min on 16 vCPUs (Intel Xeon).", "r²SCAN+SOC single point with independent-particle optics (20 atoms, 40 k-points, 1,080-point k-mesh for the optics, 188 empty bands): 47 min on 32 vCPUs (Intel Xeon).", "r²SCAN single point with independent-particle optics (20 atoms, 40 k-points, 1,080-point k-mesh for the optics, 94 empty bands): 1.9 min on 16 vCPUs (AMD EPYC).", "r²SCAN single point with independent-particle optics (20 atoms, 75 k-points, 94 empty bands, k·p interpolation between the k-points): 12 min on 4 vCPUs (Intel Xeon).", "Together these used 31 vCPU-hours."]}}